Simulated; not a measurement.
{"formula": "LaWO4Cl", "space_group": "Pnma", "property": "lattice thermal conductivity", "of": {"temperature_K": 300}, "method": {"name": "harmonic phonons by finite displacements in r²SCAN", "program": "Our DFT code for the forces and phonopy 4.13 for the interpolation, with our own scripts for the force constants and sums", "known_error": "In our tests of r²SCAN, 11 of 136 crystals with a measured structure had an imaginary mode, and in 7 crystals whose lowest mode was at 20i to 73i cm⁻¹, VASP's lay within 9 cm⁻¹ of it."}, "notes": ["Wavevectors q are in the reciprocal axes of the conventional cell.", "The values leave out spin–orbit coupling.", "The remaining notes are on the crystal's structure and ground state.", "A real form can lie above another if it is made at high pressure or temperature. DFT can also misrank two forms, as r²SCAN puts rutile above anatase, and hcp Co above bcc.", "In a wide-gap oxide of Ti, V, Nb, Ta, Mo or W, the gap in r²SCAN is typically 0 to 15% below the measured edge of absorption, by our tests."], "caution": "Some of these results are doubtful; see the notes after them.", "values": {"conductivity_W_per_m_K": null}, "structure": {"cell": {"a": 19.218, "b": 5.809, "c": 4.014}, "sites": [["La", "4c", 0.1025, 0.25, 0.2472], ["W", "4c", 0.3193, 0.25, 0.1816], ["O", "4c", 0.2285, 0.25, 0.257], ["O", "4c", 0.3233, 0.25, 0.7399], ["O", "8d", 0.1341, 0.0176, 0.7516], ["Cl", "4c", 0.4845, 0.25, 0.7523]], "relaxed_in": "r²SCAN", "starting_structure": "a calculated one from the Materials Project"}, "ground_state": {"method": "r²SCAN", "program": "our DFT code", "energy_above_hull_meV_per_atom": 11, "magnetic_order": "none"}, "notes_on_the_results": {"notes": ["No conductivity was calculated, since the Boltzmann equation needs every phonon to be real.", "There are imaginary modes at 2 of the 8 wavevectors that were calculated. The lowest calculated mode is 67i cm⁻¹ at q = (0, 0, 1/2). It has 68% of its kinetic energy on La and 30% on O, and moves the atoms mostly along b. O moves furthest. So the crystal would distort at 0 K, unless zero-point motion prevents it. Heat can make such a structure stable, which harmonic phonons can't show.", "The remaining notes are on the crystal's structure and ground state.", "The crystal lies 11 meV per atom above another structure of this formula, one built by analogy with a form of LaMoO₄Cl, in space group P2_1/c."]}, "run_times": {"this_property": ["Our DFT code, r²SCAN single point (28 atoms, 48 k-points): 36 s on 4 vCPUs (AMD EPYC).", "Our DFT code, r²SCAN single point, 109 runs: from 16 s (28 atoms, 48 k-points) to 43 s (56 atoms, 24 k-points) on 16 vCPUs (AMD EPYC), summing to 60 min.", "Our DFT code, r²SCAN DFPT permittivity and Born charges with their ground state (28 atoms, 20 k-points, further k-points of its own for the field's response): 52 s on 16 vCPUs (AMD EPYC).", "phonopy, phonon spectrum and thermal properties from given force constants (28 atoms): 7 s on 4 vCPUs (AMD EPYC).", "phonopy, phonon density of states from given force constants (28 atoms): 3 s on 4 vCPUs (AMD EPYC).", "Together these used 16 vCPU-hours."]}}